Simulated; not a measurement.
{"formula": "La4CrOS6", "space_group": "Cm", "property": "a calculation that gave no result", "of": {"calculation": "small strains"}, "method": {"name": "small strains, for the crystal as relaxed in r²SCAN", "program": "The DFT code for the ground state"}, "notes": ["The remaining notes are on the crystal's structure and ground state.", "r²SCAN can choose the wrong magnetic order, or give one to a crystal that really has none.", "r²SCAN puts the magnetic metals Cr, Fe and Co too low in energy beside many of their compounds, so this crystal's energy above the hull may be too high."], "caution": "The crystal's structure or ground state is in some doubt; see the notes after the results.", "structure": {"cell": {"a": 16.505, "b": 9.488, "c": 6.832, "beta": 92.08}, "sites": [["La", "2a", 0, 0, 0], ["La", "2a", 0.1329, 0, 0.4745], ["La", "2a", 0.472, 0, 0.9757], ["La", "2a", 0.6052, 0, 0.5129], ["La", "4b", 0.2062, 0.2025, 0.0105], ["La", "4b", 0.4031, 0.2068, 0.5052], ["Cr", "2a", 0.7992, 0, 0.6716], ["Cr", "2a", 0.8016, 0, 0.1741], ["O", "2a", 0.1379, 0, 0.1301], ["O", "2a", 0.4704, 0, 0.6307], ["S", "2a", 0.2708, 0, 0.7295], ["S", "2a", 0.3356, 0, 0.2245], ["S", "2a", 0.6804, 0, 0.9321], ["S", "2a", 0.9247, 0, 0.3815], ["S", "4b", 0.0382, 0.2934, 0.2317], ["S", "4b", 0.0675, 0.2056, 0.729], ["S", "4b", 0.2436, 0.3217, 0.4196], ["S", "4b", 0.3615, 0.3225, 0.8951]], "relaxed_in": "r²SCAN", "starting_structure": "a guess, made by putting other elements into a known structure and scaling its cell"}, "ground_state": {"method": "r²SCAN", "program": "dft", "energy_above_hull_meV_per_atom": 31, "magnetic_order": "ferrimagnetic"}, "notes_on_the_results": {"notes": ["It was stopped before it finished.", "The remaining notes are on the crystal's structure and ground state.", "The crystal's relaxation began in space group P6_3mc with 24 atoms in the primitive cell, and didn't keep that symmetry.", "Its opposed Cr moments are equal, as in an antiferromagnet, and it counts as ferrimagnetic only because no symmetry relates their sites.", "Against the structure on which the magnetic orders were first compared, the lowest one's relaxation strains the crystal by up to 2.1% and shifts atoms by up to 0.18 Å.", "Without a U, the gap in r²SCAN of a compound with moments on an open d shell can be several times too narrow."]}, "run_times": {"this_calculation": ["r²SCAN relaxation in a fixed cell, 5 runs (48 atoms, 5×5×5 k-mesh, spin-polarised): from 10 min (6 steps) to 18 min (7 steps) on 16 vCPUs (Intel Xeon), summing to 70 min.", "r²SCAN relaxation in a fixed cell, 12 runs (48 atoms, 5×5×5 k-mesh, spin-polarised): from 71 min to 11 h (both of those: 9 steps) on 16 vCPUs (Intel Xeon), summing to 73 h.", "Together these used 1194 vCPU-hours."]}}